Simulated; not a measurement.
{"material": "amorphous SiO₂/largely crystalline HfO₂ with an oxide layer of 75% C and 25% Lu", "family": "dipole layers between amorphous silica and largely crystalline hafnia", "design": {"dopant": "Lu", "codopant": "C", "share": 75}, "added_cations_1e14_per_cm2": {"C": 5.44, "Lu": 1.81}, "method": "Learned potentials made this structure. NEP89 quenched the two films, and PET-MAD relaxed them, and then, with every mass set to 25 u, melted the middle of the stack at 5000 K, held it at 3200 K for 4.5 ps, cooled it to 1400 K in 9 ps and then to 100 K, and relaxed it. r²SCAN at 500 eV (PAW, Γ point, dipole correction) then relaxed it for up to 12 steps, towards 0.12 eV/Å. Atoms tagged 0 stayed where the potentials put them, and those tagged 2 moved as one body. The undoped stacks' and crystalline oxides' values were calculated beforehand in the DFT code, with the same PAW files. A threshold shift is the vacuum step of a blank, which is the same stack with a layer of HfO₂, less this stack's. In trials with C alone, no chain of bonds joined the silica to the hafnia in 12 of 16 cells. The shift of such a cell is that of two separate faces with the oxide between them, and not of a bonded gate stack. About half of the carbon was free CO₂.", "check_against_measurements": "This method missed its check: for six elements, differences between mean shifts were 0.32 V off, where 0.25 was allowed and predicting no change gives 0.44. That supports a large change's direction, and not its size. The other quantities are unchecked. No measured shift was compared for C. No measured shift was compared for Lu.", "limits": "There is no silicon channel, gate metal or fixed charge, and the layer was put at the interface by hand. The potentials have no explicit long-range electrostatics. PET-MAD's energies favour large dipoles more than r²SCAN's do, so it probably exaggerates differences between layers. The slab's free faces can set its gap. The melt's height is fixed by an assumed volume for each oxide, which the added thickness mostly repeats.", "note": "This is one small glass. Its step scatters from glass to glass by 0.6 to 1.2 V, depending on the layer, so only the mean of many is a prediction. A state's shares are as the DFT code divides it among the atoms, and another division would give other shares.", "zero_of_the_shifts": "The blank only adds HfO₂ to HfO₂, which should shift nothing, yet its vacuum step lies 0.26 ± 0.05 V from that of the stack with no layer, for an unknown cause. So the zero of these shifts is unsure by about that much, and those from the blank were mostly more negative than the measured ones.", "threshold_shift_of_all_cells_V": {"mean": -0.466, "standard_error": 0.112, "cells": 119, "mean_from_the_stack_with_no_layer": -0.196}, "r2SCAN": {"vacuum_step_hafnia_less_silica_eV": 0.489, "slab_gap_eV": 3.693, "highest_filled_state_shares": {"O": 0.95, "Si": 0.0, "Hf": 0.05, "C": 0.0, "Lu": 0.0}, "lowest_empty_state_shares": {"O": 0.7, "Si": 0.27, "Hf": 0.0, "C": 0.02, "Lu": 0.01}, "threshold_shift_V": -2.33, "largest_force_left_eV_per_angstrom": 0.245, "dopants": {"C": {"effective_coordination_number": 2.45, "oxygen_bond_angstrom": 1.219, "share_of_its_oxygens_on_Si": 0.13, "share_of_its_oxygens_on_Hf": 0.27}, "Lu": {"effective_coordination_number": 4.65, "oxygen_bond_angstrom": 2.168, "share_of_its_oxygens_on_Si": 0.22, "share_of_its_oxygens_on_Hf": 0.33}}, "Si_O_Si_bridges": 46, "oxygens_on_one_Si": 4, "O_O_bonds": 0}, "structure_from_the_learned_potentials": {"cell_angstrom": [10.5, 10.5, 30.0], "elements": "O Si O Si O O Si Si O Si O Si O O O O Si O O O O Si Si O O O Si O O O O O Si O O O O Si O O O O Si O O Si Si Si O O O Si O O Si O O O O O O Si Si O O O O O Si Si Si Si O Hf O O Hf O O O Hf Hf O O O Hf O Hf O Hf O O Hf O O O O Hf O O O O O Hf Hf O O Hf Hf O O Hf Hf O Hf O O Hf O O O O O O O O Hf O Hf O Hf O O O O O O Hf O O O Hf Hf Hf O O O C C O C O C O O O Lu O O O O O O C C O Lu", "tags": "00111000011111000101011110011001010101110110101111110011011000000000001111222222211212111121222212111111212122222222212111122221112212121111211111111111111111111111111", "positions_angstrom": [[10.264, 2.8, 5.352], [2.263, 7.018, 6.896], [7.612, 5.681, 14.585], [7.292, 0.66, 12.083], [3.79, 6.976, 10.961], [3.798, 2.827, 8.141], [10.419, 5.594, 7.392], [8.931, 3.667, 5.86], [3.517, 6.931, 5.893], [5.032, 7.834, 11.514], [4.483, 1.119, 10.039], [3.726, 2.535, 9.719], [8.104, 4.639, 11.694], [5.153, 8.995, 10.391], [2.628, 7.058, 8.477], [5.298, 7.05, 7.717], [6.586, 6.3, 8.309], [8.82, 0.193, 12.452], [7.691, 7.498, 8.374], [8.792, 6.767, 10.587], [1.378, 5.684, 6.713], [10.28, 0.885, 12.197], [4.865, 9.873, 13.751], [8.948, 2.703, 9.862], [0.469, 0.258, 10.877], [4.754, 1.205, 6.2], [3.985, 2.627, 6.537], [6.952, 0.241, 10.557], [0.84, 0.747, 13.391], [5.816, 10.239, 8.17], [1.142, 0.468, 5.982], [5.583, 4.683, 14.077], [9.658, 3.0, 8.422], [3.5, 0.24, 13.714], [2.437, 2.69, 5.988], [2.142, 2.089, 15.1], [10.167, 6.987, 8.168], [7.443, 5.974, 11.018], [4.203, 3.877, 10.564], [6.162, 0.152, 13.135], [7.506, 3.908, 5.074], [1.448, 8.241, 10.453], [5.578, 10.424, 9.764], [3.308, 9.922, 7.292], [9.961, 2.564, 12.219], [5.055, 7.336, 6.13], [0.558, 9.498, 9.854], [9.062, 7.573, 9.201], [6.545, 5.572, 9.74], [7.358, 2.28, 12.036], [9.515, 9.035, 9.653], [2.619, 4.146, 11.064], [1.452, 8.335, 6.388], [1.031, 9.946, 8.388], [2.425, 6.962, 10.072], [2.178, 2.717, 10.282], [5.306, 8.948, 5.906], [2.376, 4.105, 12.618], [6.4, 6.947, 11.829], [5.923, 6.235, 5.264], [10.247, 4.506, 8.574], [1.723, 9.815, 6.967], [6.281, 4.722, 5.836], [6.855, 5.044, 7.325], [4.933, 3.802, 5.908], [8.547, 2.899, 7.243], [9.44, 5.187, 6.17], [0.447, 2.175, 7.837], [0.943, 2.064, 6.267], [4.836, 10.209, 6.864], [2.101, 0.656, 14.451], [8.589, 3.116, 11.401], [2.958, 5.659, 19.074], [0.612, 9.443, 19.487], [0.668, 6.439, 24.862], [0.663, 8.881, 24.924], [9.417, 2.493, 24.501], [2.414, 6.488, 22.904], [4.163, 6.438, 24.861], [2.415, 1.241, 22.92], [2.414, 7.734, 24.493], [4.23, 4.098, 19.708], [7.649, 2.639, 21.065], [9.414, 9.213, 23.111], [2.376, 8.139, 18.973], [5.917, 2.493, 24.501], [4.213, 0.11, 21.235], [5.901, 1.504, 20.799], [10.426, 5.645, 13.371], [2.471, 6.803, 20.719], [5.911, 6.492, 22.903], [9.814, 7.855, 13.697], [0.667, 5.076, 23.386], [2.415, 3.959, 23.104], [7.666, 8.881, 24.926], [0.665, 3.638, 24.92], [7.659, 0.098, 21.29], [9.414, 7.737, 24.494], [9.331, 0.156, 19.305], [4.138, 7.933, 20.931], [9.312, 5.384, 19.376], [4.155, 2.628, 21.114], [2.401, 3.12, 19.319], [9.434, 6.81, 20.753], [4.165, 10.328, 23.402], [9.37, 8.2, 19.218], [9.418, 6.489, 22.907], [0.51, 4.051, 19.557], [7.666, 10.329, 23.404], [5.916, 3.964, 23.106], [7.666, 1.196, 24.879], [2.415, 2.491, 24.502], [0.665, 10.328, 23.402], [9.419, 3.959, 23.102], [7.668, 5.075, 23.383], [0.668, 1.194, 24.878], [4.163, 8.879, 24.922], [9.383, 1.497, 20.788], [4.166, 1.193, 24.877], [1.753, 9.829, 15.366], [4.167, 5.368, 21.288], [7.614, 5.36, 21.273], [0.614, 2.611, 21.026], [5.916, 9.217, 23.114], [7.668, 3.638, 24.916], [5.916, 1.245, 22.92], [5.914, 7.735, 24.493], [2.443, 0.152, 19.375], [7.663, 9.346, 19.682], [5.876, 2.922, 19.261], [4.165, 5.075, 23.385], [2.414, 9.214, 23.111], [7.679, 7.888, 21.097], [9.416, 1.24, 22.921], [0.619, 0.096, 21.218], [7.663, 6.441, 24.857], [9.36, 2.911, 19.221], [2.396, 1.555, 20.793], [0.781, 5.35, 21.111], [5.926, 5.389, 19.311], [4.164, 3.636, 24.918], [7.62, 4.114, 19.652], [4.222, 9.443, 19.499], [5.923, 6.788, 20.758], [0.724, 7.896, 20.904], [8.123, 2.127, 15.928], [4.303, 9.623, 17.332], [1.13, 9.3, 16.422], [7.902, 3.043, 16.584], [4.119, 7.725, 16.18], [10.121, 6.756, 13.544], [1.058, 8.033, 16.408], [6.59, 5.191, 14.33], [0.699, 10.016, 17.343], [5.196, 9.506, 15.32], [1.726, 5.13, 15.62], [1.095, 3.554, 14.071], [7.628, 3.975, 17.23], [0.837, 5.061, 17.628], [5.977, 0.154, 19.315], [10.358, 3.966, 15.923], [4.658, 8.501, 12.935], [1.879, 5.47, 10.418], [4.5, 8.923, 16.317], [0.763, 4.699, 16.395], [5.976, 8.186, 19.228], [2.493, 6.727, 17.286]]}, "structure_after_r2SCAN": {"cell_angstrom": [10.5, 10.5, 30.0], "elements": "O Si O Si O O Si Si O Si O Si O O O O Si O O O O Si Si O O O Si O O O O O Si O O O O Si O O O O Si O O Si Si Si O O O Si O O Si O O O O O O Si Si O O O O O Si Si Si Si O Hf O O Hf O O O Hf Hf O O O Hf O Hf O Hf O O Hf O O O O Hf O O O O O Hf Hf O O Hf Hf O O Hf Hf O Hf O O Hf O O O O O O O O Hf O Hf O Hf O O O O O O Hf O O O Hf Hf Hf O O O C C O C O C O O O Lu O O O O O O C C O Lu", "tags": "00111000011111000101011110011001010101110110101111110011011000000000001111222222211212111121222212111111212122222222212111122221112212121111211111111111111111111111111", "positions_angstrom": [[10.264, 2.8, 5.352], [2.263, 7.018, 6.896], [7.438, 6.751, 14.92], [7.361, 0.63, 12.043], [3.814, 6.977, 10.934], [3.798, 2.827, 8.141], [10.419, 5.594, 7.392], [8.931, 3.667, 5.86], [3.517, 6.931, 5.893], [5.045, 7.834, 11.517], [4.541, 1.137, 10.044], [3.763, 2.538, 9.723], [8.079, 4.625, 11.692], [5.173, 9.014, 10.411], [2.628, 7.058, 8.477], [5.298, 7.05, 7.717], [6.586, 6.3, 8.309], [8.895, 0.202, 12.433], [7.691, 7.498, 8.374], [8.795, 6.739, 10.573], [1.378, 5.684, 6.713], [10.34, 0.929, 12.181], [4.922, 9.868, 13.711], [8.929, 2.706, 9.842], [0.53, 0.248, 10.885], [4.754, 1.205, 6.2], [3.985, 2.627, 6.537], [7.027, 0.22, 10.507], [0.922, 0.918, 13.37], [5.816, 10.239, 8.17], [1.142, 0.468, 5.982], [5.509, 5.454, 14.901], [9.658, 3.0, 8.422], [3.572, 0.249, 13.599], [2.437, 2.69, 5.988], [2.336, 2.086, 15.093], [10.167, 6.987, 8.168], [7.439, 5.96, 11.019], [4.229, 3.894, 10.544], [6.231, 0.084, 13.054], [7.506, 3.908, 5.074], [1.467, 8.236, 10.448], [5.617, 10.428, 9.769], [3.308, 9.922, 7.292], [9.974, 2.582, 12.161], [5.055, 7.336, 6.13], [0.574, 9.49, 9.862], [9.065, 7.569, 9.206], [6.544, 5.569, 9.733], [7.376, 2.248, 12.01], [9.532, 9.023, 9.67], [2.648, 4.15, 11.056], [1.452, 8.335, 6.388], [1.031, 9.946, 8.388], [2.438, 6.957, 10.071], [2.218, 2.709, 10.292], [5.306, 8.948, 5.906], [2.417, 4.142, 12.607], [6.412, 6.95, 11.815], [5.923, 6.235, 5.264], [10.247, 4.506, 8.574], [1.723, 9.815, 6.967], [6.281, 4.722, 5.836], [6.855, 5.044, 7.325], [4.933, 3.802, 5.908], [8.547, 2.899, 7.243], [9.44, 5.187, 6.17], [0.447, 2.175, 7.837], [0.943, 2.064, 6.267], [4.836, 10.209, 6.864], [2.216, 0.679, 14.401], [8.586, 3.115, 11.389], [2.926, 5.882, 19.093], [0.752, 9.766, 19.452], [0.818, 6.832, 24.82], [0.813, 9.273, 24.882], [9.568, 2.886, 24.459], [2.564, 6.881, 22.861], [4.314, 6.83, 24.818], [2.565, 1.633, 22.877], [2.564, 8.127, 24.45], [4.365, 4.412, 19.685], [7.806, 3.012, 21.022], [9.564, 9.606, 23.068], [2.452, 8.399, 18.892], [6.067, 2.885, 24.459], [4.354, 0.476, 21.176], [6.061, 1.857, 20.754], [10.365, 5.583, 13.319], [2.581, 7.145, 20.706], [6.062, 6.885, 22.861], [10.297, 7.905, 13.309], [0.817, 5.468, 23.343], [2.565, 4.351, 23.062], [7.816, 9.274, 24.884], [0.815, 4.03, 24.878], [7.807, 0.476, 21.226], [9.565, 8.129, 24.452], [9.5, 0.496, 19.256], [4.259, 8.283, 20.851], [9.486, 5.729, 19.346], [4.309, 2.985, 21.083], [2.559, 3.374, 19.262], [9.57, 7.162, 20.72], [4.315, 10.72, 23.36], [9.514, 8.53, 19.177], [9.568, 6.881, 22.865], [0.695, 4.392, 19.545], [7.816, 10.721, 23.362], [6.067, 4.356, 23.064], [7.816, 1.588, 24.836], [2.566, 2.883, 24.46], [0.815, 10.72, 23.36], [9.569, 4.351, 23.06], [7.818, 5.468, 23.341], [0.818, 1.586, 24.836], [4.313, 9.272, 24.88], [9.541, 1.854, 20.738], [4.316, 1.586, 24.835], [1.82, 9.834, 15.237], [4.309, 5.737, 21.229], [7.763, 5.74, 21.211], [0.773, 2.978, 20.996], [6.066, 9.61, 23.072], [7.819, 4.03, 24.874], [6.066, 1.637, 22.877], [6.064, 8.128, 24.45], [2.586, 0.436, 19.322], [7.813, 9.69, 19.637], [6.032, 3.259, 19.216], [4.315, 5.467, 23.343], [2.564, 9.606, 23.069], [7.816, 8.259, 21.053], [9.566, 1.632, 22.879], [0.78, 0.47, 21.162], [7.813, 6.833, 24.814], [9.528, 3.262, 19.176], [2.546, 1.868, 20.743], [0.917, 5.72, 21.095], [6.052, 5.73, 19.266], [4.314, 4.029, 24.876], [7.782, 4.465, 19.619], [4.379, 9.782, 19.462], [6.06, 7.136, 20.708], [0.86, 8.274, 20.89], [8.097, 2.279, 16.031], [4.424, 9.873, 17.266], [1.178, 9.404, 16.347], [7.953, 3.269, 16.601], [4.202, 7.894, 16.24], [10.338, 6.751, 13.324], [1.015, 8.149, 16.373], [6.466, 6.111, 14.917], [0.847, 10.206, 17.229], [5.296, 9.59, 15.269], [1.812, 5.188, 15.514], [1.197, 3.501, 14.105], [7.756, 4.285, 17.146], [0.9, 5.26, 17.513], [6.107, 0.49, 19.267], [10.464, 4.014, 15.892], [4.673, 8.468, 12.946], [1.894, 5.464, 10.401], [4.595, 9.092, 16.318], [0.857, 4.806, 16.316], [6.127, 8.52, 19.172], [2.524, 6.942, 17.317]]}, "run_times": ["melt and quench of 2 cells with the learned potential PET-MAD, 64 runs (167 atoms): 2,391 to 5,762 s each on 4 vCPUs (AMD EPYC, Intel Xeon).", "r²SCAN relaxation, 122 runs (167 atoms): 195 to 1,183 s each on 16 vCPUs (AMD EPYC, Intel Xeon).", "HSE06 single point, 4 runs (167 atoms): 502 to 599 s each on 16 vCPUs (AMD EPYC).", "r²SCAN relaxation (167 atoms): 534 s on 16 vCPUs (AMD EPYC)."]}